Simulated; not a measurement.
{"material": "Co(0001) on MgTiO₃(0001) (ilmenite structure)", "family": "metal films on oxides and halides", "design": {"metal": "Co(0001)", "substrate": "MgTiO3(0001)"}, "interface": "Co(0001) on MgTiO₃(0001) (ilmenite structure)", "metal_structure": "hcp", "model": "A clean film on a clean face, at 0 K. It is strained to a common cell with at least six of its atoms to a layer, and never to a smaller one or a multiple of that, even where the two lattices match, so it usually meets the face at many different sites. The work of adhesion is the work to part them, or twice the metal's surface energy if that is less. The contact angle follows from it by the Young–Dupré equation.", "method": "r²SCAN+rVV10 with PAW at 450 eV, in the DFT code. The learned potential PET-MAD searched for the face's reconstruction and the film's placing, and DFT relaxed the lowest that it found, with the ceramic's lower half held and the film's outer layers rigid. There is no dipole correction. Each material's crystal and surface energy, and an insulator's band edges, were calculated once beforehand, and aren't among this design's timed runs.", "check_against_measurements": {"summary": "The work of adhesion was compared with published wetting, mostly read at second hand (Harding 1970, Ogino 1973, Li 1992, Gladkikh 2015, and others). Nearly all is of liquid drops, whose works were divided by 0.78, the median ratio of the liquids' measured tensions to the calculated surface energies. On 46 pairs, changes were 0.73 J/m² off, against 0.84 for predicting none, but changes of substrate alone were no better than predicting none, and Fe, Co and Ni on silica came out about 1 J/m² too low. So the least change is supported only for a change of metal. A single contact angle, fitted to all pairs, does better, at 0.60. Pairs that reacted in the laboratory were left out, though some are allowed here, such as Ti on MgO. The angle was not scored, and the height and the barrier are unchecked. Three pairs that were found later, on Y₂O₃ and BaTiO₃, were missed by 0.4 to 0.6 J/m², and leave those figures nearly as they are. Only 16 of the listed crystals were compared, so the rest are unchecked, as are films of Sb, Bi and compounds.", "properties": {"work of adhesion": {"bar": "missed, with an error in a change of 0.73 J/m² where at most 0.45 was allowed, and 73% of signs right where 80% were needed", "least_change_taken_as_resolved": "0.8 J/m²"}}, "failed": {"a work of adhesion's change between two substrates": "an error in a change of 0.68 J/m², against a bar of 0.45 and 0.60 for predicting no change"}}, "warnings": ["The pair was screened for reactions by a potential with no spin, which can miss this metal's.", "There is no Hubbard U, and no spin unless the metal is a magnet, so electrons that pass to the oxide's cations are poorly described."], "work_of_adhesion_J_per_m2": 0.85, "work_to_part_J_per_m2": 0.85, "work_to_part_before_sides_relax_J_per_m2": 1.33, "work_to_part_by_PET_MAD_J_per_m2": 0.66, "given_back_as_sides_relax_J_per_m2": {"film": 0.32, "ceramic": 0.15}, "contact_angle_degrees": 132, "metal_surface_energy_J_per_m2": 2.55, "ceramic_surface_energy_mean_of_both_faces_J_per_m2": 1.4, "first_layer_above_highest_ceramic_atom_angstrom": 2.28, "first_layer_to_nearest_ceramic_atom": {"Co–Mg": {"least_angstrom": 2.6, "mean_angstrom": 2.93, "film_atoms": 13, "film_atoms_near_the_least": 9, "near_means_within_angstrom": 0.35}, "Co–O": {"least_angstrom": 2.15, "mean_angstrom": 2.95, "film_atoms": 13, "film_atoms_near_the_least": 3, "near_means_within_angstrom": 0.35}, "Co–Ti": {"least_angstrom": 3.43, "mean_angstrom": 4.03, "film_atoms": 13, "film_atoms_near_the_least": 4, "near_means_within_angstrom": 0.35}}, "in_the_top_angstrom_of_a_cell_of_the_bare_face": "1 Mg and 3 O", "area_angstrom2": 66.1, "film_principal_strains": [-0.017, -0.017], "angle_as_laid_between_film_shortest_in_plane_bond_and_face_shortest_repeat_degrees": 16.1, "k_mesh": [4, 4, 1], "electron_barrier_with_HSE06_edges_eV": 2.04, "ceramic_HSE06_gap_on_its_mesh_eV": 5.34, "barrier_range_over_the_middle_atoms_eV": 0.2, "barrier_definition": "The bulk's HSE06 conduction edge, lined up on the electrostatic potential at the slab's middle atoms, less the slab's r²SCAN+rVV10 Fermi level. The range is the span of those atoms' line-ups. That span is between single sites of a thin, relaxed slab, and isn't the mean's error. In 173 test designs the innermost atoms alone moved the mean by at most about 0.25 eV.", "bulk_HSE06_and_r2SCAN_edges_seconds_on_16_CPUs": 20, "crystals": ["MgTiO₃ is indexed in R-3, with a = 5.043 Å, c = 13.833 Å, as DFT relaxed it. It started from the Crystallography Open Database's entry 9003758, which PET-MAD relaxed first."], "structure_relaxed_by_PET_MAD": {"cell_angstrom": [[-7.565, 4.368, 0.0], [-7.565, -4.368, 0.0], [0.0, 0.0, 26.774]], "elements": ["Mg", "Mg", "Mg", "O", "O", "O", "O", "O", "O", "O", "O", "O", "Ti", "Ti", "Ti", "Ti", "Ti", "Ti", "O", "O", "O", "O", "O", "O", "O", "O", "O", "Mg", "Mg", "Mg", "Mg", "Mg", "Mg", "O", "O", "O", "O", "O", "O", "O", "O", "O", "Ti", "Ti", "Ti", "Ti", "Ti", "Ti", "O", "O", "O", "O", "O", "O", "O", "O", "O", "Mg", "Mg", "Mg", "Co", "Co", "Co", "Co", "Co", "Co", "Co", "Co", "Co", "Co", "Co", "Co", "Co", "Co", "Co", "Co", "Co", "Co", "Co", "Co", "Co", "Co", "Co", "Co", "Co", "Co", "Co", "Co", "Co", "Co", "Co", "Co", "Co", "Co", "Co", "Co", "Co", "Co", "Co", "Co", "Co", "Co", "Co", "Co", "Co", "Co", "Co", "Co", "Co", "Co", "Co", "Co"], "positions_angstrom": [[-7.568, 1.453, 5.5], [-2.524, 1.453, 5.5], [-12.611, 1.453, 5.5], [-6.596, 3.042, 5.79], [-9.117, -1.325, 5.79], [-4.074, -1.325, 5.79], [-4.386, 1.501, 5.789], [-6.908, -2.867, 5.789], [-9.43, 1.501, 5.789], [-11.72, -0.183, 5.789], [-6.676, -0.183, 5.789], [-1.633, -0.183, 5.789], [-10.088, -0.002, 6.62], [-5.045, -0.002, 6.62], [-7.567, 4.366, 6.62], [-5.045, 2.91, 7.114], [-7.566, -1.457, 7.114], [-10.088, 2.91, 7.114], [-13.564, -0.074, 7.987], [-8.52, -0.074, 7.987], [-3.477, -0.074, 7.987], [-5.765, 1.392, 7.987], [-8.286, -2.975, 7.987], [-10.808, 1.392, 7.987], [-10.935, -1.322, 7.987], [-5.892, -1.322, 7.987], [-8.414, 3.046, 7.987], [-7.565, 1.456, 8.915], [-2.522, 1.456, 8.915], [-5.043, -2.912, 8.915], [-10.104, 0.008, 9.474], [-5.043, -0.014, 9.474], [0.01, 0.012, 9.474], [-9.151, 1.528, 10.412], [-4.093, 1.557, 10.373], [-6.578, -2.852, 10.522], [-6.835, 0.05, 10.414], [-1.824, 0.05, 10.375], [-11.894, 0.101, 10.525], [-6.715, 2.794, 10.413], [-9.219, -1.602, 10.375], [-4.229, -1.612, 10.522], [-5.027, 2.876, 11.286], [-7.606, -1.452, 11.287], [-10.069, 2.947, 11.286], [-7.569, 1.457, 11.738], [-2.522, 1.458, 11.751], [-12.614, 1.459, 11.91], [-11.046, -1.579, 12.555], [-6.037, -1.629, 12.877], [-8.551, 2.784, 12.558], [-13.225, -0.034, 12.883], [-8.232, -0.057, 12.555], [-3.201, -0.036, 12.552], [-5.927, 1.641, 12.556], [-8.457, -2.75, 12.554], [-11.012, 1.678, 12.878], [-10.06, -0.025, 13.148], [-5.038, 0.046, 13.148], [-7.612, 4.351, 13.148], [-12.425, -2.262, 15.404], [-14.733, -1.558, 15.452], [-16.491, -3.206, 15.449], [-18.271, -4.902, 15.511], [-17.034, -0.858, 15.404], [-18.773, -2.547, 14.943], [-20.581, -4.286, 14.94], [-19.386, -0.228, 15.51], [-21.185, -1.851, 14.948], [-22.877, -3.536, 15.506], [-21.747, 0.464, 15.447], [-23.51, -1.181, 15.404], [-17.657, 1.48, 15.421], [-19.647, -5.216, 17.307], [-14.334, -0.181, 17.308], [-16.108, -1.865, 17.332], [-17.882, -3.546, 17.309], [-16.708, 0.464, 17.331], [-18.43, -1.263, 17.308], [-20.18, -2.889, 16.991], [-19.012, 1.165, 17.333], [-20.757, -0.571, 17.308], [-22.461, -2.185, 17.304], [-13.763, -2.56, 17.331], [-15.536, -4.242, 17.329], [-24.816, -1.558, 17.333], [-12.42, -2.216, 19.27], [-14.747, -1.544, 19.27], [-16.493, -3.224, 19.27], [-18.239, -4.904, 19.27], [-17.075, -0.872, 19.27], [-18.821, -2.552, 19.27], [-20.566, -4.232, 19.27], [-19.403, -0.2, 19.27], [-21.148, -1.88, 19.27], [-22.894, -3.56, 19.27], [-21.73, 0.472, 19.27], [-23.476, -1.208, 19.27], [-17.657, 1.48, 19.27], [-19.597, -5.239, 21.274], [-14.359, -0.2, 21.274], [-16.105, -1.88, 21.274], [-17.851, -3.56, 21.274], [-16.687, 0.472, 21.274], [-18.433, -1.208, 21.274], [-20.178, -2.888, 21.274], [-19.015, 1.144, 21.274], [-20.76, -0.536, 21.274], [-22.506, -2.216, 21.274], [-13.777, -2.552, 21.274], [-15.523, -4.232, 21.274], [-24.834, -1.544, 21.274]]}, "structure_relaxed_by_DFT": {"cell_angstrom": [[-7.565, 4.368, 0.0], [-7.565, -4.368, 0.0], [0.0, 0.0, 26.774]], "elements": ["Mg", "Mg", "Mg", "O", "O", "O", "O", "O", "O", "O", "O", "O", "Ti", "Ti", "Ti", "Ti", "Ti", "Ti", "O", "O", "O", "O", "O", "O", "O", "O", "O", "Mg", "Mg", "Mg", "Mg", "Mg", "Mg", "O", "O", "O", "O", "O", "O", "O", "O", "O", "Ti", "Ti", "Ti", "Ti", "Ti", "Ti", "O", "O", "O", "O", "O", "O", "O", "O", "O", "Mg", "Mg", "Mg", "Co", "Co", "Co", "Co", "Co", "Co", "Co", "Co", "Co", "Co", "Co", "Co", "Co", "Co", "Co", "Co", "Co", "Co", "Co", "Co", "Co", "Co", "Co", "Co", "Co", "Co", "Co", "Co", "Co", "Co", "Co", "Co", "Co", "Co", "Co", "Co", "Co", "Co", "Co", "Co", "Co", "Co", "Co", "Co", "Co", "Co", "Co", "Co", "Co", "Co", "Co", "Co"], "positions_angstrom": [[-7.568, 1.453, 5.5], [-2.524, 1.453, 5.5], [-12.611, 1.453, 5.5], [-6.596, 3.042, 5.79], [-9.117, -1.325, 5.79], [-4.074, -1.325, 5.79], [-4.386, 1.501, 5.789], [-6.908, -2.867, 5.789], [-9.43, 1.501, 5.789], [-11.72, -0.183, 5.789], [-6.676, -0.183, 5.789], [-1.633, -0.183, 5.789], [-10.088, -0.002, 6.62], [-5.045, -0.002, 6.62], [-7.567, 4.366, 6.62], [-5.045, 2.91, 7.114], [-7.566, -1.457, 7.114], [-10.088, 2.91, 7.114], [-13.564, -0.074, 7.987], [-8.52, -0.074, 7.987], [-3.477, -0.074, 7.987], [-5.765, 1.392, 7.987], [-8.286, -2.975, 7.987], [-10.808, 1.392, 7.987], [-10.935, -1.322, 7.987], [-5.892, -1.322, 7.987], [-8.414, 3.046, 7.987], [-7.565, 1.456, 8.915], [-2.522, 1.456, 8.915], [-5.043, -2.912, 8.915], [-10.099, 0.002, 9.466], [-5.042, -0.011, 9.466], [0.007, 0.008, 9.466], [-9.147, 1.524, 10.403], [-4.093, 1.552, 10.372], [-6.589, -2.847, 10.474], [-6.836, 0.054, 10.404], [-1.822, 0.05, 10.372], [-11.893, 0.087, 10.474], [-6.717, 2.79, 10.404], [-9.221, -1.601, 10.372], [-4.218, -1.606, 10.472], [-5.032, 2.888, 11.282], [-7.595, -1.454, 11.282], [-10.074, 2.936, 11.28], [-7.567, 1.456, 11.733], [-2.523, 1.456, 11.735], [-12.613, 1.459, 11.834], [-11.049, -1.584, 12.554], [-6.013, -1.613, 12.777], [-8.555, 2.776, 12.559], [-13.247, -0.026, 12.781], [-8.218, -0.059, 12.559], [-3.193, -0.04, 12.552], [-5.931, 1.653, 12.561], [-8.458, -2.744, 12.553], [-11.005, 1.651, 12.779], [-10.053, -0.03, 13.08], [-5.035, 0.051, 13.08], [-7.613, 4.35, 13.079], [-12.408, -2.257, 15.43], [-14.748, -1.549, 15.501], [-16.482, -3.224, 15.497], [-18.308, -4.88, 15.539], [-17.041, -0.848, 15.432], [-18.718, -2.562, 14.916], [-20.613, -4.317, 14.926], [-19.377, -0.279, 15.537], [-21.188, -1.801, 14.94], [-22.838, -3.505, 15.532], [-21.725, 0.48, 15.497], [-23.509, -1.189, 15.43], [-17.653, 1.481, 15.435], [-19.645, -5.225, 17.38], [-14.31, -0.177, 17.384], [-16.087, -1.863, 17.423], [-17.883, -3.53, 17.386], [-16.683, 0.476, 17.41], [-18.413, -1.258, 17.382], [-20.17, -2.886, 16.943], [-19.007, 1.146, 17.411], [-20.761, -0.582, 17.387], [-22.462, -2.176, 17.376], [-13.765, -2.568, 17.422], [-15.537, -4.228, 17.42], [-24.828, -1.545, 17.411], [-12.414, -2.216, 19.457], [-14.742, -1.544, 19.457], [-16.487, -3.224, 19.457], [-18.233, -4.904, 19.457], [-17.069, -0.872, 19.457], [-18.815, -2.552, 19.457], [-20.561, -4.232, 19.457], [-19.397, -0.2, 19.457], [-21.143, -1.88, 19.457], [-22.888, -3.56, 19.457], [-21.725, 0.472, 19.457], [-23.47, -1.208, 19.457], [-17.651, 1.479, 19.457], [-19.591, -5.24, 21.461], [-14.354, -0.2, 21.461], [-16.099, -1.88, 21.461], [-17.845, -3.56, 21.461], [-16.681, 0.472, 21.461], [-18.427, -1.208, 21.461], [-20.173, -2.888, 21.461], [-19.009, 1.144, 21.461], [-20.755, -0.536, 21.461], [-22.5, -2.216, 21.461], [-13.772, -2.552, 21.461], [-15.518, -4.232, 21.461], [-24.828, -1.544, 21.461]]}, "run_times": ["search of a film's placings with PET-MAD (112 atoms): 97 s on 16 vCPUs (AMD EPYC).", "r²SCAN+rVV10 relaxation of a slab (112 atoms): 684 s on 60 vCPUs (AMD EPYC).", "r²SCAN+rVV10 relaxation of a slab, 4 runs (52 to 60 atoms): 53 to 3,575 s each on 16 vCPUs (AMD EPYC, Intel Xeon).", "r²SCAN+rVV10 levels of a slab (112 atoms): 183 s on 60 vCPUs (Intel Xeon)."]}